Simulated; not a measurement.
{"molecule": "NbF5(NMe3)", "what": "The cross section and rate for the ionisation of pentafluoro(trimethylamine)niobium by electrons, with its polarisability, in the gas", "formula": "C3H9F5NNb", "ligands": {"NMe3": "trimethylamine"}, "about": "Each species is calculated as one molecule in vacuum, in its lowest form found. Molecules are chosen to fill series, and some have never been made.", "series": ["The ions of NbF5L (L neutral), in the gas"], "method": {"structure": "The lowest form found of the neutral, a singlet, from starts that the learned potential OrbMol-v2 proposed. It was relaxed in ωB97X-D3(BJ), in PySCF.", "cross_section": "The binary-encounter-Bethe (BEB) model of Kim and Rudd (Phys. Rev. A 50, 3954), a formula with no fitted constant, on the binding and kinetic energies of Hartree–Fock orbitals from PySCF 2.15.1. Those are in def2-TZVP. The level with the largest share (99%) of the orbital that ωB97X-D3(BJ)'s ion lacks is moved to ωB97M-V's vertical ionisation energy, as is any that lies above that, and the others keep Hartree–Fock's energies, which are often too deep. The rates depend strongly on those levels, so they're rougher than the peak. It's the total over all the ions that a collision gives, but leaves out excitation followed by autoionisation. Orbitals of like energies are listed together. Atoms beyond Ne have that basis uncontracted, and SBKJC core potentials, after Huo and Kim (Chem. Phys. Lett. 319, 576). Ionisation from those cores is left out.", "on_G₀W₀'s_levels": "The same sum, on ωB97X-D3(BJ)'s orbitals in that basis, with their binding energies from PySCF's G₀W₀ (density-fitted, by analytic continuation), and with no level moved. Each estimates a band of the photoelectron spectrum, without spin–orbit coupling, though beyond about 20 eV a real band often breaks up into satellites. Levels that DFT puts deeper than 40 eV only keep DFT's energies, and are marked so. A level's make-up is Löwdin's, in the free atoms' orbitals.", "dipole_and_polarisability": "ωB97M-V without its VV10 term, in PySCF, with all electrons in x2c-TZVPPall and diffuse functions. The polarisability is the electronic part alone, from the dipole in small static fields."}, "checks_against_measurements": ["On 1 measured peak cross section of a transition metal's compound, BEB on Hartree–Fock's levels is off by 0.30 Å² (2.0%), but that is too few to judge. BEB on G₀W₀'s levels is off by 9.7%.", "The rates, and the cross sections away from the peak, aren't checked.", "On 23 measured first photoelectron bands of transition metals' compounds (mostly closed shells), G₀W₀ is off by a mean of 0.25 eV (2.6%) and at most 0.7 eV, which passes the limit of 5% that was set beforehand. Their deeper levels aren't checked.", "On 16 measured polarisabilities (of hydrides, halides, three metallocenes and OsO4), ωB97M-V is off by a mean of 0.31 Å³ (3.6%), which passes the limit of 6% that was set beforehand, as do its trends. It had no case like this one, so this counts as unchecked."], "vertical_ionisation_energy_eV": {"ωB97M-V": 11.15, "PBE0-D3(BJ)": 10.93, "r²SCAN-D4": 10.68, "B2GP-PLYP-D3(BJ)": 11.15}, "Hartree–Fock_orbitals_[binding_eV,kinetic_eV,electrons]": [[12.8, 43.4, 2, "moved to the ionisation energy"], [14.8, 36.4, 4], [15.1, 31.2, 2], [15.9, 33.4, 2], [15.9, 37.3, 2], [16.6, 89.0, 2], [17.2, 75.4, 2], [17.2, 82.1, 10], [17.7, 80.1, 4], [18.3, 43.2, 4], [18.6, 77.7, 2], [19.2, 66.0, 8], [20.1, 58.3, 2], [20.2, 77.5, 2], [23.4, 38.7, 2], [27.0, 37.0, 4], [35.1, 46.7, 2], [41.3, 106.7, 4], [42.6, 104.6, 6], [51.9, 48.5, 6], [81.0, 31.5, 2], [307.0, 435.9, 6], [425.7, 602.0, 2], [715.3, 1013.4, 10]], "BEB_cross_section_Å²": {"12 eV": 0.0714, "15 eV": 0.353, "20 eV": 2.43, "30 eV": 7.94, "50 eV": 13.7, "70 eV": 16.0, "100 eV": 16.9, "200 eV": 14.9, "500 eV": 9.58, "1000 eV": 6.03}, "its_peak": {"eV": 102, "Å²": 16.9}, "BEB_rate_coefficient_for_Maxwellian_electrons_m³_per_s": {"kT = 2 eV": {"value": 7.5e-17, "with_the_methods'_highest_and_lowest_ionisation_energies": [7.5e-17, 9.1e-17]}, "kT = 3 eV": {"value": 9.6e-16, "with_the_methods'_highest_and_lowest_ionisation_energies": [9.6e-16, 1.1e-15]}, "kT = 5 eV": {"value": 9.8e-15, "with_the_methods'_highest_and_lowest_ionisation_energies": [9.8e-15, 1e-14]}, "kT = 10 eV": {"value": 7.5e-14, "with_the_methods'_highest_and_lowest_ionisation_energies": [7.5e-14, 7.6e-14]}}, "on_G₀W₀'s_levels": {"G₀W₀_levels_[binding_eV,kinetic_eV,electrons,make-up]": [[11.5, 47.0, 2, "52% N 2p, 21% H 1s"], [13.8, 46.4, 4, "42% C 2p, 26% H 1s"], [14.1, 59.4, 2, "47% F 2p, 31% C 2p"], [14.1, 68.8, 4, "64% F 2p, 20% C 2p"], [14.6, 75.0, 6, "77% F 2p"], [14.6, 84.0, 4, "90% F 2p"], [15.0, 78.9, 2, "87% F 2p"], [15.1, 66.1, 4, "65% F 2p, 20% C 2p"], [15.4, 52.7, 2, "44% F 2p, 34% C 2p"], [15.9, 82.0, 2, "90% F 2p"], [16.3, 64.7, 4, "64% F 2p"], [16.6, 65.0, 2, "69% F 2p, 21% Nb 4d"], [16.7, 74.2, 2, "71% F 2p"], [17.1, 41.6, 4, "36% C 2p"], [17.3, 72.8, 2, "69% F 2p"], [17.9, 36.8, 2, "35% C 2p, 22% N 2p"], [21.0, 39.6, 2, "35% H 1s, 24% C 2s"], [24.0, 38.1, 4, "47% C 2s, 29% H 1s"], [30.0, 47.5, 2, "44% N 2s, 24% C 2s"], [35.1, 109.6, 4, "93% F 2s"], [36.1, 106.1, 6, "86% F 2s"], [45.6, 46.7, 6, "92% Nb 4p", "DFT's"], [70.6, 31.4, 2, "97% Nb 4s", "DFT's"], [280.9, 435.5, 6, "99% C 1s", "DFT's"], [394.3, 601.5, 2, "100% N 1s", "DFT's"], [673.6, 1012.9, 10, "100% F 1s", "DFT's"]], "BEB_cross_section_Å²": {"12 eV": 0.0339, "15 eV": 0.535, "20 eV": 4.07, "30 eV": 10.5, "50 eV": 17.0, "70 eV": 19.4, "100 eV": 20.1, "200 eV": 17.6, "500 eV": 11.1, "1000 eV": 6.97}, "its_peak": {"eV": 98, "Å²": 20.1}, "BEB_rate_coefficient_for_Maxwellian_electrons_m³_per_s": {"kT = 2 eV": 1.1e-16, "kT = 3 eV": 1.5e-15, "kT = 5 eV": 1.4e-14, "kT = 10 eV": 1e-13}, "agreement": "Its first level, at 11.53 eV, is 3% above ωB97M-V's vertical ionisation energy. Its peak is 19% above that on Hartree–Fock's levels, and its rate at kT = 3 eV is 51% above theirs."}, "in_ωB97M-V": {"dipole_moment_D": 5.1, "mean_polarisability_Å³": 13.1}, "atoms_in_ωB97X-D3(BJ)_Å": "Nb 0.000 0.000 0.000; F 1.661 0.854 -0.170; F 0.886 -1.631 -0.275; F -1.652 -0.837 -0.321; F -0.077 -0.080 1.843; F -0.806 1.682 -0.204; C -1.218 0.786 -2.853; N -0.039 0.027 -2.375; C -0.136 -1.358 -2.894; C 1.187 0.655 -2.915; H -2.130 0.349 -2.428; H -1.141 1.831 -2.533; H -1.268 0.740 -3.955; H -1.023 -1.845 -2.470; H 0.755 -1.926 -2.604; H -0.219 -1.337 -3.994; H 1.265 1.686 -2.548; H 2.068 0.096 -2.576; H 1.154 0.658 -4.018", "run_times": ["ωB97X-D3(BJ) relaxations of a neutral species, with its vibrations, and its single points in four functionals and with spin–orbit coupling, and its ions at that structure, its Hartree–Fock orbitals and its dipole in small fields, in PySCF (19 atoms): 1,166 s on 16 vCPUs (AMD EPYC).", "ωB97X-D3(BJ) single points of a neutral and its cation, with the neutral's Hartree–Fock orbitals and G0W0 levels, in PySCF (19 atoms): 161 s on 16 vCPUs (AMD EPYC)."]}